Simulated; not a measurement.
{"formula": "LaPd4In6", "space_group": "P-6m2", "property": "optical response and colour of a metal", "method": {"name": "r²SCAN", "program": "dft", "known_error": "In our tests on 21 metals, its reflectance near 633 nm missed the measured one by 4 percentage points in the median, but by 19 to 28 in copper, TiN and AuAl₂, and in an earlier test by 38 in VN."}, "notes": ["The spectrum is that of independent particles, without local fields or spin–orbit coupling. The free electrons' damping isn't calculated, but taken as 0.1 eV. The transitions between bands are smeared by 0.1 eV, and their lifetimes, which would smooth peaks and dips, are left out.", "A reflectance is a flat surface's at normal incidence, and the colour is that of its mirror reflection in daylight. They and ε are means over polarisations. The film is free-standing and has that mean ε, and the sunlight is AM1.5G. The sphere is far smaller than the wavelength, and a value for a range is a mean over photon energy.", "r²SCAN misplaces the f levels of La, so the transitions from or to them are unreliable.", "The lowest plasmon is taken as the first energy at which ε₁ rises through zero with an ε₂ under 2, or under 5 if that zero is sharp. The strongest peak of energy loss can lie far higher. Over 8 eV ε₁ often grazes zero, so the plasmon can be many eV wide, and another zero could have counted. Its energy hasn't been tested against measurement."], "values": {"unscreened_plasma_energy_of_free_electrons_eV": 4.76, "least_unscreened_plasma_energy_over_polarisations_eV": 4.1, "polarisation_of_plasmon_and_onset": "along c", "lowest_plasmon_eV": 11.22, "interband_onset_eV": null, "reflectance_percent": {"450 nm": 53, "550 nm": 60, "633 nm": 66, "650 nm": 67}, "permittivity_at_633_nm": {"ε1": -10, "ε2": 16}, "interband_ε2": {"0.5 eV": 98, "0.75 eV": 62, "1 eV": 44, "1.25 eV": 35, "1.5 eV": 24, "2 eV": 15, "3 eV": 10, "5 eV": 5.6}, "plasmonic_quality_−ε1/ε2_at_633_nm": 0.63, "colour_CIELAB": {"L*": 82, "a*": 2, "b*": 7, "C*": 7}, "sunlight_absorbed_by_an_opaque_piece_percent": 33, "daylight_through_a_10_nm_film_percent": 29, "width_of_hyperbolic_range_eV": 0.0, "absorption_of_a_small_sphere_in_water_um2_per_um3": {"400 to 700 nm": 21, "700 to 1350 nm": 3.9}, "mean_interband_ε2_from_800_to_2500_nm": 50}, "structure": {"cell": {"a": 7.817, "c": 4.348}, "sites": [["La", "1a", 0, 0, 0], ["Pd", "1c", "1/3", "2/3", 0], ["Pd", "3k", 0.7942, 0.2058, 0.5], ["In", "3j", 0.5345, 0.4655, 0], ["In", "3k", 0.1964, 0.8036, 0.5]], "relaxed_in": "r²SCAN", "starting_structure": "a calculated one from the Alexandria database"}, "ground_state": {"method": "r²SCAN", "program": "dft", "energy_above_hull_meV_per_atom": 18, "magnetic_order": "none"}, "notes_on_the_results": {"notes": ["The free electrons' plasma energy is 4.76 eV (4.1 across c and 5.9 along c). The plasmon is given for light polarised along c, where the crystal conducts best. That polarisation's ε₁ first rises through zero at 2.97 eV, but with an ε₂ of 8.4 that is too damped to count as a plasmon. The lowest zero that is sharp, or has little loss, is the plasmon at 11.22 eV.", "For light polarised along c, the ε₂ of the transitions between bands is already over 1 at 0.3 eV, the lowest energy that is looked at, so no onset is given. A clear window, in which it stays under 1 just above the plasmon, is looked for only where the plasmon lies under 5 eV.", "At 633 nm, depending on the polarisation, it reflects 65% across c and 68% along c, a contrast of 3 points.", "The absorption of a small sphere of it in water has no strong, clear peak between 0.5 and 5 eV, but rises to 88 μm² per μm³ by 5 eV. The sphere's plasmon needs ε₁ near −3.5 and a small ε₂.", "From 2.98 eV to 3.28 eV, ε₁ is negative for one polarisation and positive for another. But to count as hyperbolic it has to be larger in size than ε₂ in both, and no such range is 0.05 eV wide. Within that stretch it comes nearest at 3.16 eV, where ε is −4.4 + 10i across c and 1.9 + 10i along c."]}, "run_times": {"this_property": ["r²SCAN single point with independent-particle optics (11 atoms, 360 k-points, 181 bands, k·p interpolation between the k-points): 3.2 min on 4 vCPUs (AMD EPYC)."]}}